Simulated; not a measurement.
{"formula": "BiSiTe3", "space_group": "R-3", "property": "point defect", "of": {"defect": "As on Te's site"}, "method": {"name": "r²SCAN+rVV10 supercell at one k-point, searched from several starting structures in PBEsol, corrected for its size, and set against HSE06's band edges", "program": "VASP 6.6.1, with our DFT code for the band edges and the permittivity, and pydefect 0.10.1 for the correction", "known_error": "Twenty-four acceptors' levels were 0.26 eV from measured ones on average, and mostly too deep; formation energies were 0.5 eV off for Schottky and Frenkel pairs, nearly all in halides, and a like calculation of neutral oxygen vacancies was 0.8 eV off."}, "notes": ["Charges from +1 to −1 were calculated, in a supercell of 50 atoms whose images lie 11.1 Å apart. There, at one mean-value k-point, away from Γ, VASP relaxed eight defect structures with PBEsol, and then, with r²SCAN+rVV10, the best at each charge that the defect held. A relaxation stops, often at its first step in the second functional, once it is predicted to gain under 4 meV more in the first or 8 meV in the second, and that gain is counted. One that runs out of steps may have up to 50 meV left. The size correction (after Kumagai and Oba) uses a static permittivity of 10 to 33 by axis.", "Only the nearest neighbours are listed, so longer bonds may be left out.", "The remaining notes are on the crystal's structure and ground state.", "The ground state's two gaps alone don't show whether spin–orbit coupling has inverted the bands.", "Without spin–orbit coupling, the gap in r²SCAN+rVV10 of a compound of Pb, Bi or Po can be far wider than the real one, as it is in PbTe and Bi₂Te₃.", "With spin–orbit coupling a gap in r²SCAN+rVV10 is usually too narrow, unless the bands are inverted, so it needn't be nearer the real one than the gap without."], "structure": {"cell": {"a": 7.302, "c": 21.84}, "sites": [["Bi", "6c", 0, 0, 0.1671], ["Si", "6c", 0, 0, 0.4471], ["Te", "18f", 0.002, 0.3272, 0.591]], "relaxed_in": "r²SCAN+rVV10", "starting_structure": "a calculated one from the Open Quantum Materials Database"}, "values": {"host_band_gap_eV": 1.24, "stable_charges": [0, -1], "transition_levels": [{"charges": "0/-1", "above_valence_band_eV": 0.02, "below_conduction_band_eV": 1.22, "kind": "shallow acceptor"}], "formation_energy_with_fermi_level_at_valence_band_top_eV": {"0": 0.87, "-1": 0.89}, "formation_energy_with_fermi_level_in_mid_gap_eV": 0.27, "growth_for_these_energies": {"favours_the_defect": "most", "chemical_potentials_from_elements_at_0_K_eV": {"As": -0.09, "Te": -0.2}, "in_equilibrium_with": ["solid Bi₂Te₃ from the Materials Project", "solid SiAs (structure by analogy)", "solid SiAs₂ from the Materials Project"]}}, "ground_state": {"method": "r²SCAN+rVV10", "program": "our DFT code", "energy_above_hull_meV_per_atom": 0, "magnetic_order": "none"}, "notes_on_the_results": {"notes": ["Aligned by the mean electrostatic potential, HSE06's valence-band top lies 0.16 eV below r²SCAN+rVV10's, and its conduction-band bottom 0.06 eV above r²SCAN+rVV10's, whose gap is 1.02 eV with the supercell's settings. These values leave out spin–orbit coupling, which narrows the ground state's gap by 0.73 eV. Unless it is said below, a deep level stays put while those edges move, so its depth changes by that edge's shift.", "The level (0/−1) is shallow: no deeper state of its hole was found by a search that began in PBEsol, and a hydrogen-like model with a calculated band mass of 0.67 free-electron masses binds it by roughly 0.019 eV.", "At a charge of −1, it has 1 Si at 2.35 Å and 1 Bi at 2.85 Å, where Te had 1 Si at 2.52 Å.", "With the Fermi level less than 0.35 eV below the conduction-band bottom its energy is below zero, so it would form until it had pushed the Fermi level back."]}, "run_times": {"this_property": ["Our DFT code, r²SCAN single point, 2 runs (10 atoms): 7 s (32 k-points) and 12 s (5×5×5 k-mesh) on 4 vCPUs (AMD EPYC).", "Our DFT code, r²SCAN single point with band energies, 3 runs (10 atoms): from 7 s (32 k-points, bands at 4 k-points) to 21 s (32 k-points, bands at 51 k-points) on 4 vCPUs (AMD EPYC), summing to 38 s.", "Our DFT code, HSE06 single point with band energies (10 atoms, 4×4×4 k-mesh, bands at 2 k-points): 1.7 min on 16 vCPUs (AMD EPYC).", "Our DFT code, r²SCAN DFPT Γ-point phonons, permittivity and Born charges with their ground state (10 atoms, 81 k-points, further k-points of its own for the field's response): 97 s on 16 vCPUs (AMD EPYC).", "pydefect, finite-size charge corrections, 7 runs: 2 s each on 4 vCPUs (AMD EPYC), summing to 14 s.", "Its runs, timed or not, include those on the perfect crystal, and any on an element, but not those behind its hull of competing phases."]}}